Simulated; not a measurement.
{"formula": "BaYAlSe4", "space_group": "P2_1/m", "property": "large polarons", "method": {"name": "r²SCAN+rVV10, by Fröhlich's model and Feynman's solution of it, from the band masses, the Born charges and the vibrations at Γ, with the response to a field in r²SCAN", "program": "dft", "known_error": "In our tests on six simple semiconductors and halides, the electrons' coupling lay within 20% of the value that follows from measurements in five (listed by Devreese, arXiv:cond-mat/0004497) and was half of it in CuCl (whose measured phonon we took from memory), and holes, edges of d or f bands and compounds of Pb, Bi or Po weren't tested."}, "notes": ["Spin–orbit coupling is left out. Where an edge is made of the levels of Se, other than s levels, it can change that carrier's mass severalfold, and the other values change with the mass.", "Masses are in electron masses, at the polar phonons' energy from each band edge, and α is the Fröhlich coupling. The model leaves out short-range forces, which can trap a carrier whatever its α.", "Here k is in the reciprocal vectors of the cell that is given.", "The remaining notes are on the crystal's structure and ground state.", "The gap in r²SCAN+rVV10 is typically 20 to 30% too narrow, by our tests."], "caution": "Some of these results are doubtful; see the notes after them.", "structure": {"cell": {"a": 6.741, "b": 6.951, "c": 8.671, "beta": 107.77}, "sites": [["Ba", "2e", 0.2454, 0.25, 0.0595], ["Y", "2e", 0.2265, 0.25, 0.5544], ["Al", "2e", 0.7703, 0.25, 0.6762], ["Se", "2e", 0.5531, 0.25, 0.4098], ["Se", "2e", 0.5766, 0.25, 0.86], ["Se", "4f", 0.012, 0.508, 0.7207]], "relaxed_in": "r²SCAN+rVV10", "starting_structure": "a calculated one from the Alexandria database"}, "values": {"electron_frohlich_coupling": null, "electron_polaron_binding_meV": null, "electron_polaron_mass_m_e": null, "hole_frohlich_coupling": null, "hole_polaron_binding_meV": null, "hole_polaron_mass_m_e": null, "mean_longitudinal_polar_phonon_meV": null}, "ground_state": {"method": "r²SCAN+rVV10", "program": "dft", "energy_above_hull_meV_per_atom": 64, "magnetic_order": "none"}, "notes_on_the_results": {"notes": ["A vibration at Γ is imaginary, at 54i cm⁻¹, so the crystal would distort. That vibration's kinetic energy is 80% Se and 17% Y.", "ε∞ is 5.79. What follows is for the undistorted crystal, and leaves out any vibration that stays imaginary with the long wave's own field. By the others, 1/ε∞ − 1/ε₀, as a mean over directions, is 0.0943. The longitudinal polar modes that screen most lie between 10 and 50 meV. One mean stands for them only roughly. Of all this, only ε∞ counts as a value.", "Electrons, at the zone-boundary point k = (0.5, 0, 0): the conductivity mass is 0.59, and α uses ⟨√m⟩² = 0.60. Summed over the polar modes, α is 1.86, and with a mean phonon of 22 meV the length √(ħ/2mω) is 16.8 Å. The polaron is bound by 42.8 meV, and its mass is 0.85. None of these numbers for the electrons counts as a value, since the crystal would distort.", "Holes, at Γ: the conductivity mass is 0.59, and α uses ⟨√m⟩² = 0.89. Summed over the polar modes, α is 2.19, and with a mean phonon of 23 meV the length √(ħ/2mω) is 13.5 Å. The polaron is bound by 52.5 meV, and its mass is 1.2. With the band's anisotropy, the coupling is taken to add to the polaron's mass as α = 3.41 would in a round band. By direction and band, the masses run from about 0.23 to 3.2 or more, so one mass stands for them only roughly. None of these numbers for the holes counts as a value, since the crystal would distort."]}, "run_times": {"this_property": ["r²SCAN+rVV10 finite-difference Γ-point phonons with their ground state (14 atoms, 40 k-points): 62 s on 16 vCPUs (AMD EPYC).", "r²SCAN DFPT permittivity and Born charges with their ground state (14 atoms, 40 k-points, further k-points of its own for the field's response): 45 s on 16 vCPUs (AMD EPYC).", "r²SCAN+rVV10 single point with band energies, 2 runs (14 atoms, 24 k-points, bands at 105 k-points): 11 to 23 s each on 16 vCPUs.", "r²SCAN+rVV10 single point with band energies (14 atoms, 24 k-points, bands at 10 k-points): 6 s on 4 vCPUs (AMD EPYC).", "Together these used 38 vCPU-minutes."]}}